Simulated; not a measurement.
{"formula": "Cu5ZnGe", "space_group": "C2/c", "property": "relaxed structure and formation energy", "method": {"name": "r²SCAN", "program": "dft", "known_error": "On alloys and other crystals with few anions or none in our tests, it missed measured formation enthalpies by 0.05 eV per atom and volumes by 1.5% on average. Its competing phases and elements may have used any of our builds. Put on one zero, their energies agreed within 0.13 meV per atom in nine of ten, but about one magnetic run in fifty ended in another state."}, "notes": ["A learned potential took the relaxation's first steps, and DFT finished it. No distortion of lower symmetry was looked for, except any that an order of spins or orbitals brings, so the crystal may be unstable against one.", "The hull is built from a list of measured and predicted phases of these elements, in the same method. Most of those were relaxed by a learned potential and then loosely by DFT, which in a few left the potential's cell as it was.", "In our tests the cohesive energies of 22 transition metals missed by 0.4 eV per atom on average, and a compound carries its elements' errors in proportion.", "The states at the Fermi level are averaged over about 0.1 eV.", "A label such as Cu1 counts that element's sites, in the structure's order.", "The formation energy is relative to fcc Cu, hcp Zn and diamond Ge.", "Our list of phases has no other structure of this formula, so none was compared."], "structure": {"cell": {"a": 6.354, "b": 6.975, "c": 8.525, "beta": 110.95}, "sites": [["Cu", "4e", 0, 0.1533, 0.25], ["Cu", "8f", 0.1062, 0.3415, 0.5363], ["Cu", "8f", 0.2045, 0.1781, 0.8408], ["Zn", "4e", 0, 0.5021, 0.25], ["Ge", "4a", 0, 0, 0]], "relaxed_in": "r²SCAN", "before_relaxation": {"source": "a calculated one from the Alexandria database", "space_group": "C2/c", "cell": {"a": 6.442, "b": 7.053, "c": 8.687, "beta": 111.51}, "sites": [["Cu", "4e", 0, 0.1522, 0.25], ["Cu", "8f", 0.1071, 0.3422, 0.5369], ["Cu", "8f", 0.2053, 0.179, 0.8417], ["Zn", "4e", 0, 0.5017, 0.25], ["Ge", "4a", 0, 0, 0]]}}, "values": {"formation_energy_eV_per_atom": 0.012, "energy_above_hull_meV_per_atom": 56, "cohesive_energy_eV_per_atom": 3.53, "band_gap_eV": 0.0, "states_at_fermi_level_per_eV_per_atom": 0.26, "unenhanced_sommerfeld_coefficient_mJ_per_K2_per_mol_of_atoms": 0.62, "density_g_per_cm3": 8.58, "volume_Å3_per_atom": 12.6, "magnetic_order": "none", "dimensions_of_bonding": 3, "is_polar": false, "nearest_neighbours_Å": {"Cu–Ge": 2.38, "Cu–Zn": 2.42, "Cu–Cu": 2.48}, "neighbours": {"Cu1": "2 Ge at 2.38 Å, 1 Zn at 2.43 Å and 8 Cu at 2.51 to 2.64 Å", "Cu2": "2 Zn at 2.42 and 2.55 Å, 2 Ge at 2.46 and 2.85 Å and 8 Cu at 2.48 to 2.79 Å [distorted anticuboctahedron]", "Cu3": "8 Cu at 2.50 to 2.79 Å, 3 Ge (1 at 2.52, 1 at 2.93 and 1 at 3.00 Å) and 2 Zn at 2.56 and 2.60 Å", "Zn": "9 Cu at 2.42 to 2.60 Å and 2 Ge at 3.13 Å", "Ge": "12 Cu (6 at 2.38 to 2.52 and 6 at 2.85 to 3.00 Å) and 2 Zn at 3.13 Å"}, "lowest_mixture_of_other_formulas": [{"formula": "Cu3Zn", "space_group": "Pm-3m", "share_of_atoms": 0.571, "formation_energy_eV_per_atom": -0.076, "structure_is_by_analogy": true}, {"formula": "Cu", "share_of_atoms": 0.286}, {"formula": "Ge", "share_of_atoms": 0.143}], "energy_above_that_mixture_meV_per_atom": 56}, "notes_on_the_results": {"notes": ["No lower state came from starting with parallel spins.", "Its electrons could fill whole bands, but these overlap the next by at least 1.83 eV."]}, "run_times": {"relaxation_and_ground_state": ["The learned potential PET-MAD, first guess at the structure, which DFT may not use (14 atoms): 17 s on 4 vCPUs (AMD EPYC).", "r²SCAN single point, 2 runs (14 atoms): 14 s (189 k-points, light settings) and 19 s (48 k-points, spin-polarised) on 4 vCPUs (AMD EPYC).", "r²SCAN single point, 3 runs (14 atoms): from 11 s (189 k-points, spin-polarised, light settings) to 16 s (576 k-points) on 16 vCPUs (AMD EPYC), summing to 39 s.", "r²SCAN relaxation, 2 runs (14 atoms): 19 s (243 k-points, 5 steps) and 22 s (576 k-points, 4 steps) on 16 vCPUs.", "r²SCAN single point with band energies (14 atoms, 240 k-points, bands at 375 k-points): 37 s on 16 vCPUs (AMD EPYC).", "Together these used 35 vCPU-minutes."]}}